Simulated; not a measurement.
{"formula": "Hg2CdS3", "space_group": "Cc", "property": "surface energy and band edges", "of": {"face": "(0 1 0)", "terminations": ["Hg2S2, with HgCdS2 at 2.08 Å beneath it as cut", "HgCdS2, with HgCdS2 at 2.07 Å beneath it as cut"]}, "method": {"name": "r²SCAN+rVV10 on a slab, with HSE06 for the band edges that are marked so", "program": "dft", "known_error": "In our tests on ten faces, ionisation energies were on average 0.4 eV off in HSE06 and 0.8 in r²SCAN, and up to 1.1 and 1.7 too low (MgO), and seven faces' affinities 0.3 and 0.4 eV off on average, and up to 0.9 and 1.2; the surface energy is untested."}, "notes": ["The cut breaks 6.1 Hg–S (2.55 Å) and 2.0 Cd–S (2.53 Å) bonds per nm², for the two new faces together.", "The slab's two sides differ, so its energy and stress are their means, and any pair of numbers is in the order of the terminations.", "The slab is bare and stoichiometric. A learned potential (PET-OMat) chose its cut and starting positions, from which r²SCAN+rVV10 relaxed it, with its middle held. A reconstruction may have been missed.", "The values leave out spin–orbit coupling."], "caution": "Some of these results are doubtful; see the notes after them.", "structure": {"cell": {"a": 7.2, "b": 12.468, "c": 7.207, "beta": 109.52}, "sites": [["Hg", "4a", 0.0004, 0.0831, -0.0008], ["Hg", "4a", 0, 0.2507, 0.5], ["Cd", "4a", 0.4993, 0.0834, 0.4988], ["S", "4a", 0.3727, 0.4163, 0.1234], ["S", "4a", 0.3766, 0.0818, 0.1264], ["S", "4a", 0.3762, 0.249, 0.624]], "relaxed_in": "r²SCAN+rVV10", "starting_structure": "a calculated one from the Alexandria database", "slab": {"atoms": 36, "thickness_A": 18.7, "surface_cell": {"a": 7.2, "b": 7.21, "gamma": 70.5}}}, "values": {"mean_surface_energy_J_per_m2": 0.42, "ionisation_energy_eV": [6.04, 6.0], "electron_affinity_eV": [5.71, 5.67], "ionisation_energy_hse06_eV": [6.38, 6.34], "electron_affinity_hse06_eV": [5.43, 5.39], "mean_tensile_surface_stress_averaged_over_directions_N_per_m": 0.2, "outer_atoms_move_out_from_slab_middle_A": [{"S": 0.18, "Hg": -0.53}, {"S": 0.18, "Hg": -0.52, "Cd": -0.53}]}, "ground_state": {"method": "r²SCAN+rVV10", "program": "dft", "energy_above_hull_meV_per_atom": 32, "magnetic_order": "none"}, "notes_on_the_results": {"notes": ["Another cut of this face, which the learned potential puts about as low or lower, wasn't calculated to the end or failed a check.", "The remaining notes are on the crystal's structure and ground state.", "In r²SCAN+rVV10, a gap as narrow as this crystal's is often half the real one, or less."]}, "run_times": {"this_property": ["The learned potential PET-OMat, first guess at the structure, which DFT may not use (12 atoms): 15 s on 4 vCPUs (AMD EPYC).", "The learned potential PET-OMat, screening and relaxations of candidate slabs, 4 runs (at most 128 atoms): from 53 s (1 face) to 6.0 min (15 faces) on 16 vCPUs, summing to 8.8 min.", "r²SCAN+rVV10 single point, 20 runs: from 16 s (12 atoms, 153 k-points) to 4.1 min (36 atoms, 64 k-points, cell with vacuum) on 16 vCPUs (AMD EPYC), summing to 29 min.", "r²SCAN+rVV10 single point, 2 runs (12 atoms, 96 k-points): 46 to 66 s each on 4 vCPUs.", "r²SCAN+rVV10 relaxation in a fixed cell, 7 runs (cell with vacuum): from 33 s (24 atoms, 16 k-points, 4 steps) to 4.5 min (96 atoms, 8 k-points, 7 steps) on 16 vCPUs (AMD EPYC), summing to 13 min.", "r²SCAN+rVV10 single point with band energies, 3 runs (cell with vacuum): from 88 s (36 atoms, 16 k-points, bands at 20 k-points) to 7.2 min (96 atoms, 9 k-points, bands at 14 k-points) on 16 vCPUs (AMD EPYC), summing to 14 min.", "r²SCAN+rVV10 single point with band energies, 2 runs (12 atoms, bands at 1 k-point): 24 s (4×4×4 k-mesh) and 26 s (63 k-points) on 4 vCPUs (AMD EPYC).", "HSE06 single point (12 atoms, 63 k-points): 34 s on 16 vCPUs (AMD EPYC).", "HSE06 single point, 2 runs (cell with vacuum): 11 min (24 atoms, 9 k-points) and 58 min (60 atoms, 3 k-points) on 16 vCPUs (AMD EPYC).", "HSE06 single point (60 atoms, 4 k-points, cell with vacuum): 77 min on 32 vCPUs (AMD EPYC).", "Together these used 77 vCPU-hours.", "These runs were for 6 cuts of its faces together."]}}